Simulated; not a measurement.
{"material": "WNi₄ on AlGaAs₂(110)", "family": "metallic compounds on III–V and II–VI semiconductors", "design": {"semiconductor": "AlGaAs2", "face": "(110)", "contact": "WNi4"}, "name": "WNi₄ on AlGaAs₂(110)", "semiconductor": "AlGaAs2", "semiconductor_face": "(110)", "contact": "WNi4", "contact_structure": "relaxed from COD 1523560", "contact_space_group": "I4/m", "spin": "none, so any magnetic order is left out", "terminating_element": null, "segregated_element": null, "method": "Periodic cells of alternating semiconductor and contact, each with two interfaces and its own orientation of the contact, which takes the strain. The learned potential PET-MAD chose each cell's endings and arrangement. Our DFT code then relaxed all but the semiconductor's middle in r²SCAN (PAW, 480 eV). A barrier joins r²SCAN's Fermi level to the bulk's HSE06 band edges through the electrostatic potential in that middle, with spin–orbit coupling in the valence edge. It and the interface energy are means of the cell's two interfaces. The interface energy is against the bulk semiconductor and the strained contact, whose strain energy is the learned potential's, at the chemical potentials given, which are in the middle of any range that is left free, and against the pure element for any added atoms. That with no reservoir has each cell at the potentials that favour it least, of those that the two crystals allow with the difference between the two mixed elements held as given. A relaxation has settled once its forces are under 0.12 eV/Å and the next step promises under 0.03 eV, or once they are under 0.35 eV/Å and two steps have gained under 0.03 eV.", "check_against_measurements": {"summary": "This method failed its comparison with measurements on such contacts. Against 47 published barriers of cleanly laid contacts on III–V crystals, nearly all pure metals and two on an antimony-covered face, it was 0.30 eV off (root mean square), and 0.19 eV too low on average. The difference between two contacts on one crystal was 0.22 eV off, which is worse than the 0.17 eV of predicting none, though the difference between two semiconductors under one metal did beat that. These compounds, the ordered alloys and interface energies are unchecked. So these values are this method's, and aren't known to be a real contact's.", "properties": {}}, "notes": ["arsenic's chemical potential is against its layers as r²SCAN relaxed them, which lie much further apart than in grey arsenic", "every interface is clean and at 0 K; the search lets the outer 3 to 4 Å of each crystal mix, which for a reactive metal can take up most or all of the contact, as that may be only 11 Å thick", "the search is short and can miss the lowest arrangement, and the barriers have no image lowering or band bending", "the k-mesh is shifted to leave out the zone's centre, so states at a band's very edge aren't sampled; a negative barrier means that the Fermi level lies in the band, and its size is rough", "VASP supplied the band edges' small steps from the k-mesh to the true extrema, and the spin–orbit shift", "the two mixed elements' chemical potentials differ as the energies of formation of AlAs and GaAs do, or as nearly as the contact allows", "AlGaAs₂ is an ordered crystal, which stands for the alloy with equal parts", "a parent compound's calculated gap is 0.2 to 0.4 eV too narrow, so this crystal's is probably narrower than the real alloy's"], "electron_barrier_eV": 0.94, "hole_barrier_eV": 0.8, "hse06_band_gap_eV": 1.74, "interface_energy_J_per_m2": 0.98, "interface_energy_with_no_reservoir_J_per_m2": 1.09, "values_are": "means over the cells", "cells_without_a_result": 0, "barrier_standard_error_eV": 0.1, "barrier_standard_error_is": "from the 0.14 eV by which such a contact's cells usually scatter", "chemical_potentials_against_the_elements_eV": {"Al": -0.79, "Ga": -0.45, "As": -0.45, "W": -0.15, "Ni": -0.04}, "cells": [{"contact_face": "(110)", "contact_strains_percent": [2.0, -1.3], "area_angstrom2": 113.8, "formula": "Al35As65Ga31Ni127W24", "electron_barrier_eV": 0.93, "hole_barrier_eV": 0.81, "interface_energy_J_per_m2": 0.85, "k_mesh": [4, 2, 1], "largest_force_eV_per_angstrom": 0.031, "relaxation_settled": true, "thickest_mixed_layer_angstrom": 1.0, "contact_atoms": 151, "contact_atoms_over_3.6_angstrom_from_the_semiconductors": 86, "structure_from_the_learned_potential": {"lattice_angstrom": [[-8.029, 5.667, 0.0], [-4.015, -11.333, 0.0], [0.741, 6.196, 40.193]], "species": ["W", "W", "W", "W", "W", "W", "W", "W", "Ni", "Ni", "Ni", "Ni", "Ni", "Ni", "Ni", "Ni", "Ni", "Ni", "Ni", "Ni", "Ni", "Ni", "Ni", "Ni", "Ni", "Ni", "Ni", "Ni", "Ni", "Ni", "Ni", "Ni", "As", "Ni", "Al", "Ni", "Ni", "Al", "Ni", "Ni", "Al", "As", "Al", "Al", "Ni", "As", "Ni", "Ni", "As", "As", "Ga", "As", "As", "Ga", "As", "As", "Ga", "Ga", "As", "Ga", "Ga", "Al", "Al", "Al", "As", "Al", "Al", "As", "As", "As", "As", "Ga", "As", "Ga", "As", "Ga", "As", "Ga", "As", "Ga", "As", "Al", "Al", "Al", "Al", "Al", "As", "As", "As", "As", "As", "Ga", "As", "Ga", "As", "Ga", "As", "Ga", "As", "Ga", "As", "Al", "Al", "Al", "Al", "Al", "As", "As", "As", "As", "As", "Ga", "As", "Ga", "As", "Ga", "As", "Ga", "As", "Ga", "As", "Al", "Al", "Al", "Al", "Al", "As", "As", "As", "As", "As", "Ga", "As", "Ga", "As", "Ga", "As", "Ga", "As", "Ga", "As", "As", "As", "As", "As", "As", "Al", "Al", "Al", "Al", "Al", "Ga", "As", "Ga", "Ga", "As", "Ga", "Ga", "As", "As", "As", "As", "As", "As", "Al", "Al", "Al", "As", "Al", "As", "Ni", "Ni", "Ni", "Ni", "Ni", "Ni", "Ni", "Ni", "Al", "Ni", "Ni", "Ni", "Ni", "Ni", "Ni", "Ni", "Ni", "Ni", "Ni", "Ni", "Ni", "Ni", "Ni", "Ni", "Ni", "Ni", "Ni", "Ni", "Ni", "Ni", "Ni", "Ni", "W", "W", "W", "W", "W", "W", "W", "W", "Ni", "Ni", "Ni", "Ni", "Ni", "Ni", "Ni", "Ni", "Ni", "Ni", "Ni", "Ni", "Ni", "Ni", "Ni", "Ni", "Ni", "Ni", "Ni", "Ni", "Ni", "Ni", "Ni", "Ni", "Ni", "Ni", "Ni", "Ni", "Ni", "Ni", "Ni", "Ni", "W", "W", "W", "W", "W", "W", "W", "W", "Ni", "Ni", "Ni", "Ni", "Ni", "Ni", "Ni", "Ni", "Ni", "Ni", "Ni", "Ni", "Ni", "Ni", "Ni", "Ni", "Ni", "Ni", "Ni", "Ni", "Ni", "Ni", "Ni", "Ni", "Ni", "Ni", "Ni", "Ni", "Ni", "Ni", "Ni", "Ni"], "cartesian_positions_angstrom": [[-1.089, 0.315, -16.22], [-4.633, 1.022, -16.188], [-6.125, -6.751, -16.198], [-8.123, 1.733, -16.176], [-9.639, -6.042, -16.193], [-10.641, -1.796, -16.176], [-7.123, -2.506, -16.151], [-3.641, -3.207, -16.136], [-2.172, -5.136, -15.384], [-4.658, -8.69, -15.4], [-7.69, 4.081, -15.38], [-8.169, -7.971, -15.356], [-3.166, -0.876, -15.358], [-9.209, -3.711, -15.361], [-6.662, -0.176, -15.313], [-5.718, -4.414, -15.311], [-1.706, -2.806, -14.621], [-8.712, -1.367, -14.598], [-4.24, -6.327, -14.617], [-2.68, 1.419, -14.605], [-6.233, 2.176, -14.576], [-7.738, -5.634, -14.594], [-5.251, -2.071, -14.527], [-11.233, -4.924, -14.558], [-8.344, 0.918, -13.818], [-9.843, -6.838, -13.846], [-1.234, -0.439, -13.83], [-3.785, -4.077, -13.794], [-6.216, -7.59, -13.787], [-10.813, -2.632, -13.735], [-7.344, -3.302, -13.716], [-4.8, 0.295, -13.716], [-4.122, 2.53, -13.098], [-2.346, -5.952, -13.071], [-4.805, -9.502, -13.007], [-3.241, -1.746, -13.01], [-7.847, 3.332, -12.987], [-9.294, -4.593, -12.947], [-5.932, -5.278, -12.975], [-6.898, -0.929, -12.667], [-1.879, -3.672, -12.317], [-8.893, -2.011, -12.346], [-5.388, -3.113, -12.268], [-6.628, 1.368, -12.313], [-7.92, -6.591, -12.356], [-4.364, -6.941, -12.304], [-2.802, 0.68, -12.165], [-11.331, -5.649, -12.127], [-4.802, -0.818, -11.658], [-1.336, -1.215, -11.605], [-5.922, 3.853, -11.405], [-10.075, -4.313, -10.263], [-5.955, -4.277, -10.108], [-7.932, -0.23, -10.303], [-1.99, 1.693, -10.126], [-1.952, -4.482, -10.024], [-8.005, -5.724, -10.177], [-4.029, -5.761, -9.968], [-6.074, 1.686, -9.872], [-0.14, 0.141, -9.757], [-3.991, 0.367, -9.673], [-10.039, -2.916, -8.139], [-5.999, -2.862, -8.067], [-2.013, -2.912, -8.083], [-8.006, -1.482, -8.13], [-6.083, -8.449, -7.992], [-6.03, 3.004, -7.871], [-8.024, -6.998, -8.037], [-3.99, -1.432, -8.015], [-4.011, -7.171, -8.002], [-8.099, 4.229, -7.947], [-8.029, -5.667, -6.022], [-6.022, 1.422, -6.022], [-8.029, 0.0, -6.022], [-10.037, -4.245, -6.022], [-4.015, -5.667, -6.022], [-6.022, -9.911, -6.022], [-4.015, 0.0, -6.022], [-6.022, -4.245, -6.022], [0.0, 0.0, -6.022], [-2.007, -4.245, -6.022], [-6.022, 2.833, -4.015], [-10.037, -2.833, -4.015], [-6.022, -8.5, -4.015], [-6.022, -2.833, -4.015], [-2.007, -2.833, -4.015], [-8.029, -7.089, -4.015], [-8.029, -1.422, -4.015], [-4.015, -7.089, -4.015], [-4.015, -1.422, -4.015], [-8.029, 4.245, -4.015], [-8.029, -5.667, -2.007], [-6.022, 1.422, -2.007], [-8.029, 0.0, -2.007], [-10.037, -4.245, -2.007], [-4.015, -5.667, -2.007], [-6.022, -9.911, -2.007], [-4.015, 0.0, -2.007], [-6.022, -4.245, -2.007], [0.0, 0.0, -2.007], [-2.007, -4.245, -2.007], [-6.022, 2.833, 0.0], [-10.037, -2.833, 0.0], [-6.022, -8.5, 0.0], [-6.022, -2.833, 0.0], [-2.007, -2.833, 0.0], [-8.029, -7.089, 0.0], [-8.029, -1.422, 0.0], [-4.015, -7.089, 0.0], [-4.015, -1.422, 0.0], [-8.029, 4.245, 0.0], [-8.029, -5.667, 2.007], [-6.022, 1.422, 2.007], [-8.029, 0.0, 2.007], [-10.037, -4.245, 2.007], [-4.015, -5.667, 2.007], [-6.022, -9.911, 2.007], [-4.015, 0.0, 2.007], [-6.022, -4.245, 2.007], [0.0, 0.0, 2.007], [-2.007, -4.245, 2.007], [-6.022, 2.833, 4.015], [-10.037, -2.833, 4.015], [-6.022, -8.5, 4.015], [-6.022, -2.833, 4.015], [-2.007, -2.833, 4.015], [-8.029, -7.089, 4.015], [-8.029, -1.422, 4.015], [-4.015, -7.089, 4.015], [-4.015, -1.422, 4.015], [-8.029, 4.245, 4.015], [-8.029, -5.667, 6.022], [-6.022, 1.422, 6.022], [-8.029, 0.0, 6.022], [-10.037, -4.245, 6.022], [-4.015, -5.667, 6.022], [-6.022, -9.911, 6.022], [-4.015, 0.0, 6.022], [-6.022, -4.245, 6.022], [0.0, 0.0, 6.022], [-2.007, -4.245, 6.022], [-3.978, -7.168, 7.897], [-8.03, 4.223, 8.037], [-8.051, -1.42, 8.03], [-8.034, -7.141, 8.08], [-4.033, -1.348, 8.097], [-2.038, -2.764, 8.01], [-6.017, -2.776, 7.988], [-10.005, -2.875, 8.011], [-6.037, -8.507, 8.033], [-6.028, 2.798, 8.094], [-3.895, -5.555, 9.671], [-5.983, -4.355, 9.826], [-7.986, 0.091, 9.929], [-8.022, 5.648, 10.037], [-9.952, -4.42, 9.907], [-4.07, 0.182, 10.056], [-7.967, -5.852, 10.222], [-1.93, -4.024, 10.157], [-1.959, 1.474, 10.112], [-6.102, 1.544, 10.25], [-3.257, -7.369, 11.372], [-7.402, -1.333, 11.987], [-8.068, 4.118, 12.129], [-9.622, -3.827, 12.217], [-5.183, -8.794, 12.231], [-2.855, -5.074, 12.27], [-3.677, -1.018, 12.235], [-6.092, -4.437, 12.227], [-8.494, -7.933, 12.276], [-2.023, -2.878, 12.454], [-6.56, 2.29, 12.499], [-3.235, 1.384, 12.712], [-9.452, -1.389, 12.845], [-8.094, -5.726, 12.784], [-11.715, -5.039, 12.924], [-5.587, -2.158, 12.931], [-4.732, -6.391, 12.964], [-8.561, 0.973, 13.491], [-7.745, -3.289, 13.577], [-1.747, -0.519, 13.563], [-5.3, 0.242, 13.58], [-6.182, 4.494, 13.626], [-3.273, -8.361, 13.686], [-6.699, -7.6, 13.706], [-4.237, -3.974, 13.729], [-7.368, -0.981, 14.382], [-8.261, 3.272, 14.34], [-4.796, 2.516, 14.441], [-9.778, -4.579, 14.455], [-5.307, -9.566, 14.473], [-6.302, -5.264, 14.48], [-3.752, -1.725, 14.46], [-2.781, -5.975, 14.52], [-2.261, -3.627, 15.145], [-3.341, 0.623, 15.169], [-6.852, 1.351, 15.169], [-9.372, -2.219, 15.233], [-8.336, -6.463, 15.23], [-7.841, 5.574, 15.232], [-5.858, -2.914, 15.244], [-4.843, -7.19, 15.278], [-5.407, -0.569, 15.966], [-6.38, 3.665, 16.015], [-3.38, -9.104, 16.05], [-7.906, -4.125, 16.033], [-1.856, -1.293, 16.007], [-6.9, -8.399, 16.055], [-4.392, -4.834, 16.047], [-8.911, 0.106, 16.083], [-7.448, -1.785, 16.803], [-2.942, -6.765, 16.867], [-9.953, -5.345, 16.845], [-6.448, -6.051, 16.848], [-1.432, 1.025, 16.845], [-8.443, 2.464, 16.776], [-4.948, 1.735, 16.822], [-3.932, -2.498, 16.8], [-6.988, 0.561, 17.62], [-2.478, -4.39, 17.62], [-9.498, -2.992, 17.647], [-5.992, -3.695, 17.639], [-4.992, -7.963, 17.662], [-7.991, 4.8, 17.635], [-8.5, -7.248, 17.646], [-3.488, -0.154, 17.602], [-9.052, -0.658, 18.423], [-4.54, -5.618, 18.427], [-11.561, -4.206, 18.436], [-8.049, -4.911, 18.423], [-3.037, 2.167, 18.434], [-2.025, -2.066, 18.394], [-6.545, 2.887, 18.408], [-5.541, -1.352, 18.387], [-8.596, 1.702, 19.199], [-4.082, -3.255, 19.203], [-3.079, -7.518, 19.236], [-7.589, -2.553, 19.215], [-6.594, -6.811, 19.234], [-1.575, 0.276, 19.222], [-10.101, -6.101, 19.231], [-5.086, 0.99, 19.213], [-2.628, -5.172, 20.014], [-6.142, -4.47, 20.023], [-5.14, -8.726, 20.045], [-9.65, -3.764, 20.031], [-4.638, 3.317, 20.039], [-3.632, -0.925, 20.003], [-8.147, 4.03, 20.023], [-7.138, -0.218, 20.013], [-9.198, -1.425, 20.828], [-4.689, -6.386, 20.836], [-11.711, -4.972, 20.844], [-8.199, -5.681, 20.84], [-3.185, 1.401, 20.842], [-2.177, -2.839, 20.82], [-6.696, 2.115, 20.831], [-5.691, -2.13, 20.82], [-8.746, 0.929, 21.619], [-4.229, -4.026, 21.618], [-3.222, -8.289, 21.64], [-7.742, -3.326, 21.636], [-6.746, -7.584, 21.652], [-1.722, -0.493, 21.639], [-6.237, 4.46, 21.646], [-5.237, 0.22, 21.626], [-2.774, -5.955, 22.396], [-6.29, -5.245, 22.417], [-5.292, -9.495, 22.429], [-9.797, -4.543, 22.426], [-4.79, 2.543, 22.433], [-3.781, -1.69, 22.4], [-8.296, 3.261, 22.415], [-7.296, -0.989, 22.412], [-2.316, -3.602, 23.221], [-5.835, -2.896, 23.223], [-4.836, -7.155, 23.219], [-9.34, -2.184, 23.224], [-8.345, -6.436, 23.241], [-3.337, 0.659, 23.231], [-7.832, 5.604, 23.232], [-6.845, 1.364, 23.229]]}, "structure_relaxed_in_r2scan": {"lattice_angstrom": [[-8.029, 5.667, 0.0], [-4.015, -11.333, 0.0], [0.741, 6.193, 40.191]], "species": ["W", "W", "W", "W", "W", "W", "W", "W", "Ni", "Ni", "Ni", "Ni", "Ni", "Ni", "Ni", "Ni", "Ni", "Ni", "Ni", "Ni", "Ni", "Ni", "Ni", "Ni", "Ni", "Ni", "Ni", "Ni", "Ni", "Ni", "Ni", "Ni", "As", "Ni", "Al", "Ni", "Ni", "Al", "Ni", "Ni", "Al", "As", "Al", "Al", "Ni", "As", "Ni", "Ni", "As", "As", "Ga", "As", "As", "Ga", "As", "As", "Ga", "Ga", "As", "Ga", "Ga", "Al", "Al", "Al", "As", "Al", "Al", "As", "As", "As", "As", "Ga", "As", "Ga", "As", "Ga", "As", "Ga", "As", "Ga", "As", "Al", "Al", "Al", "Al", "Al", "As", "As", "As", "As", "As", "Ga", "As", "Ga", "As", "Ga", "As", "Ga", "As", "Ga", "As", "Al", "Al", "Al", "Al", "Al", "As", "As", "As", "As", "As", "Ga", "As", "Ga", "As", "Ga", "As", "Ga", "As", "Ga", "As", "Al", "Al", "Al", "Al", "Al", "As", "As", "As", "As", "As", "Ga", "As", "Ga", "As", "Ga", "As", "Ga", "As", "Ga", "As", "As", "As", "As", "As", "As", "Al", "Al", "Al", "Al", "Al", "Ga", "As", "Ga", "Ga", "As", "Ga", "Ga", "As", "As", "As", "As", "As", "As", "Al", "Al", "Al", "As", "Al", "As", "Ni", "Ni", "Ni", "Ni", "Ni", "Ni", "Ni", "Ni", "Al", "Ni", "Ni", "Ni", "Ni", "Ni", "Ni", "Ni", "Ni", "Ni", "Ni", "Ni", "Ni", "Ni", "Ni", "Ni", "Ni", "Ni", "Ni", "Ni", "Ni", "Ni", "Ni", "Ni", "W", "W", "W", "W", "W", "W", "W", "W", "Ni", "Ni", "Ni", "Ni", "Ni", "Ni", "Ni", "Ni", "Ni", "Ni", "Ni", "Ni", "Ni", "Ni", "Ni", "Ni", "Ni", "Ni", "Ni", "Ni", "Ni", "Ni", "Ni", "Ni", "Ni", "Ni", "Ni", "Ni", "Ni", "Ni", "Ni", "Ni", "W", "W", "W", "W", "W", "W", "W", "W", "Ni", "Ni", "Ni", "Ni", "Ni", "Ni", "Ni", "Ni", "Ni", "Ni", "Ni", "Ni", "Ni", "Ni", "Ni", "Ni", "Ni", "Ni", "Ni", "Ni", "Ni", "Ni", "Ni", "Ni", "Ni", "Ni", "Ni", "Ni", "Ni", "Ni", "Ni", "Ni"], "cartesian_positions_angstrom": [[-1.089, 0.328, -16.224], [-4.627, 1.02, -16.193], [-6.133, -6.742, -16.212], [-8.125, 1.734, -16.183], [-9.653, -6.038, -16.206], [-10.643, -1.788, -16.185], [-7.122, -2.498, -16.164], [-3.644, -3.202, -16.147], [-2.17, -5.122, -15.376], [-4.662, -8.677, -15.405], [-7.7, 4.089, -15.386], [-8.175, -7.957, -15.363], [-3.163, -0.872, -15.35], [-9.21, -3.702, -15.366], [-6.661, -0.168, -15.304], [-5.723, -4.399, -15.311], [-1.705, -2.823, -14.613], [-8.702, -1.354, -14.615], [-4.247, -6.303, -14.635], [-2.681, 1.406, -14.601], [-6.24, 2.162, -14.577], [-7.761, -5.623, -14.604], [-5.254, -2.071, -14.54], [-11.239, -4.923, -14.559], [-8.344, 0.897, -13.795], [-9.86, -6.839, -13.848], [-1.239, -0.46, -13.831], [-3.804, -4.087, -13.781], [-6.233, -7.578, -13.815], [-10.814, -2.619, -13.758], [-7.337, -3.293, -13.722], [-4.8, 0.266, -13.7], [-4.13, 2.531, -13.117], [-2.358, -5.957, -13.071], [-4.798, -9.487, -13.032], [-3.244, -1.732, -13.029], [-7.838, 3.323, -12.99], [-9.301, -4.589, -12.972], [-5.952, -5.293, -12.99], [-6.908, -0.928, -12.607], [-1.892, -3.676, -12.326], [-8.903, -2.029, -12.378], [-5.413, -3.122, -12.266], [-6.602, 1.37, -12.331], [-7.941, -6.587, -12.368], [-4.388, -6.969, -12.323], [-2.75, 0.683, -12.165], [-11.341, -5.655, -12.115], [-4.803, -0.854, -11.629], [-1.341, -1.243, -11.598], [-5.928, 3.858, -11.401], [-10.066, -4.308, -10.268], [-5.946, -4.28, -10.093], [-7.895, -0.209, -10.311], [-1.996, 1.686, -10.123], [-1.94, -4.482, -10.021], [-7.994, -5.726, -10.188], [-4.019, -5.775, -10.003], [-6.064, 1.701, -9.889], [-0.135, 0.139, -9.758], [-3.997, 0.368, -9.663], [-10.044, -2.914, -8.145], [-5.994, -2.865, -8.066], [-2.013, -2.91, -8.087], [-8.001, -1.472, -8.128], [-6.08, -8.448, -7.993], [-6.019, 3.007, -7.872], [-8.017, -6.992, -8.033], [-3.989, -1.431, -8.001], [-4.008, -7.165, -8.0], [-8.093, 4.228, -7.941], [-8.029, -5.667, -6.022], [-6.022, 1.422, -6.022], [-8.029, 0.0, -6.022], [-10.037, -4.245, -6.022], [-4.015, -5.667, -6.022], [-6.022, -9.911, -6.022], [-4.015, 0.0, -6.022], [-6.022, -4.245, -6.022], [0.0, 0.0, -6.022], [-2.007, -4.245, -6.022], [-6.022, 2.833, -4.015], [-10.037, -2.833, -4.015], [-6.022, -8.5, -4.015], [-6.022, -2.833, -4.015], [-2.007, -2.833, -4.015], [-8.029, -7.089, -4.015], [-8.029, -1.422, -4.015], [-4.015, -7.089, -4.015], [-4.015, -1.422, -4.015], [-8.029, 4.245, -4.015], [-8.029, -5.667, -2.007], [-6.022, 1.422, -2.007], [-8.029, 0.0, -2.007], [-10.037, -4.245, -2.007], [-4.015, -5.667, -2.007], [-6.022, -9.911, -2.007], [-4.015, 0.0, -2.007], [-6.022, -4.245, -2.007], [0.0, 0.0, -2.007], [-2.007, -4.245, -2.007], [-6.022, 2.833, 0.0], [-10.037, -2.833, 0.0], [-6.022, -8.5, 0.0], [-6.022, -2.833, 0.0], [-2.007, -2.833, 0.0], [-8.029, -7.089, 0.0], [-8.029, -1.422, 0.0], [-4.015, -7.089, 0.0], [-4.015, -1.422, 0.0], [-8.029, 4.245, 0.0], [-8.029, -5.667, 2.007], [-6.022, 1.422, 2.007], [-8.029, 0.0, 2.007], [-10.037, -4.245, 2.007], [-4.015, -5.667, 2.007], [-6.022, -9.911, 2.007], [-4.015, 0.0, 2.007], [-6.022, -4.245, 2.007], [0.0, 0.0, 2.007], [-2.007, -4.245, 2.007], [-6.022, 2.833, 4.015], [-10.037, -2.833, 4.015], [-6.022, -8.5, 4.015], [-6.022, -2.833, 4.015], [-2.007, -2.833, 4.015], [-8.029, -7.089, 4.015], [-8.029, -1.422, 4.015], [-4.015, -7.089, 4.015], [-4.015, -1.422, 4.015], [-8.029, 4.245, 4.015], [-8.029, -5.667, 6.022], [-6.022, 1.422, 6.022], [-8.029, 0.0, 6.022], [-10.037, -4.245, 6.022], [-4.015, -5.667, 6.022], [-6.022, -9.911, 6.022], [-4.015, 0.0, 6.022], [-6.022, -4.245, 6.022], [0.0, 0.0, 6.022], [-2.007, -4.245, 6.022], [-3.965, -7.161, 7.895], [-8.023, 4.224, 8.019], [-8.045, -1.41, 8.03], [-8.02, -7.139, 8.066], [-4.026, -1.347, 8.085], [-2.031, -2.767, 8.014], [-6.017, -2.773, 7.997], [-9.992, -2.872, 8.02], [-6.018, -8.506, 8.033], [-6.02, 2.8, 8.093], [-3.87, -5.543, 9.673], [-5.966, -4.36, 9.829], [-7.99, 0.099, 9.959], [-8.022, 5.632, 10.038], [-9.955, -4.429, 9.906], [-4.053, 0.186, 10.061], [-7.957, -5.833, 10.199], [-1.921, -4.012, 10.161], [-1.939, 1.476, 10.097], [-6.092, 1.546, 10.236], [-3.264, -7.371, 11.335], [-7.43, -1.344, 11.995], [-8.066, 4.138, 12.149], [-9.645, -3.813, 12.226], [-5.177, -8.769, 12.226], [-2.86, -5.099, 12.277], [-3.682, -0.99, 12.249], [-6.058, -4.427, 12.238], [-8.496, -7.927, 12.281], [-2.029, -2.884, 12.442], [-6.587, 2.294, 12.475], [-3.235, 1.389, 12.772], [-9.472, -1.402, 12.853], [-8.076, -5.716, 12.744], [-11.728, -5.016, 12.937], [-5.592, -2.143, 12.942], [-4.726, -6.41, 12.982], [-8.542, 0.972, 13.482], [-7.742, -3.286, 13.578], [-1.752, -0.522, 13.555], [-5.321, 0.255, 13.571], [-6.177, 4.496, 13.613], [-3.29, -8.361, 13.718], [-6.705, -7.601, 13.713], [-4.224, -3.96, 13.719], [-7.37, -0.984, 14.391], [-8.265, 3.26, 14.36], [-4.804, 2.519, 14.45], [-9.776, -4.594, 14.457], [-5.32, -9.585, 14.478], [-6.317, -5.266, 14.478], [-3.743, -1.734, 14.469], [-2.793, -5.98, 14.522], [-2.259, -3.646, 15.136], [-3.347, 0.61, 15.167], [-6.856, 1.338, 15.174], [-9.382, -2.231, 15.233], [-8.341, -6.471, 15.218], [-7.846, 5.56, 15.211], [-5.865, -2.929, 15.244], [-4.861, -7.202, 15.285], [-5.407, -0.577, 15.974], [-6.388, 3.66, 16.023], [-3.382, -9.116, 16.063], [-7.912, -4.12, 16.044], [-1.863, -1.304, 16.02], [-6.902, -8.407, 16.069], [-4.399, -4.837, 16.05], [-8.914, 0.109, 16.09], [-7.449, -1.78, 16.798], [-2.946, -6.765, 16.854], [-9.955, -5.346, 16.834], [-6.452, -6.051, 16.839], [-1.432, 1.02, 16.841], [-8.442, 2.473, 16.781], [-4.952, 1.742, 16.816], [-3.935, -2.495, 16.795], [-6.991, 0.562, 17.608], [-2.486, -4.388, 17.604], [-9.505, -2.993, 17.64], [-5.997, -3.697, 17.631], [-4.993, -7.967, 17.656], [-7.994, 4.804, 17.626], [-8.502, -7.249, 17.635], [-3.49, -0.153, 17.592], [-9.056, -0.657, 18.426], [-4.546, -5.622, 18.429], [-11.565, -4.212, 18.451], [-8.053, -4.917, 18.432], [-3.037, 2.158, 18.442], [-2.027, -2.066, 18.405], [-6.546, 2.884, 18.417], [-5.541, -1.354, 18.392], [-8.602, 1.698, 19.195], [-4.089, -3.259, 19.2], [-3.083, -7.527, 19.232], [-7.595, -2.557, 19.211], [-6.597, -6.82, 19.228], [-1.578, 0.27, 19.224], [-10.1, -6.109, 19.228], [-5.091, 0.984, 19.21], [-2.634, -5.168, 20.008], [-6.145, -4.468, 20.023], [-5.141, -8.729, 20.046], [-9.651, -3.766, 20.034], [-4.637, 3.317, 20.036], [-3.636, -0.923, 20.002], [-8.147, 4.031, 20.02], [-7.142, -0.216, 20.008], [-9.201, -1.414, 20.825], [-4.689, -6.38, 20.835], [-11.709, -4.97, 20.845], [-8.196, -5.675, 20.84], [-3.186, 1.405, 20.842], [-2.177, -2.826, 20.816], [-6.696, 2.123, 20.824], [-5.696, -2.119, 20.816], [-8.747, 0.939, 21.599], [-4.232, -4.019, 21.601], [-3.227, -8.288, 21.634], [-7.744, -3.322, 21.623], [-6.747, -7.583, 21.639], [-1.725, -0.484, 21.626], [-6.237, 4.463, 21.631], [-5.242, 0.227, 21.61], [-2.776, -5.951, 22.398], [-6.291, -5.243, 22.423], [-5.292, -9.494, 22.439], [-9.795, -4.544, 22.439], [-4.792, 2.541, 22.441], [-3.783, -1.687, 22.403], [-8.295, 3.264, 22.419], [-7.301, -0.984, 22.416], [-2.321, -3.606, 23.213], [-5.841, -2.902, 23.224], [-4.841, -7.155, 23.229], [-9.346, -2.192, 23.231], [-8.34, -6.445, 23.241], [-3.338, 0.655, 23.227], [-7.833, 5.599, 23.225], [-6.856, 1.364, 23.223]]}}, {"contact_face": "(101)", "contact_strains_percent": [0.1, -0.3], "area_angstrom2": 113.8, "formula": "Al35As66Ga30Ni121W24", "electron_barrier_eV": 0.95, "hole_barrier_eV": 0.79, "interface_energy_J_per_m2": 1.11, "k_mesh": [6, 2, 1], "largest_force_eV_per_angstrom": 0.059, "relaxation_settled": true, "thickest_mixed_layer_angstrom": 0.9, "contact_atoms": 145, "contact_atoms_over_3.6_angstrom_from_the_semiconductors": 86, "structure_from_the_learned_potential": {"lattice_angstrom": [[0.0, 5.667, 0.0], [-20.073, 0.0, 0.0], [-6.211, 0.97, 39.86]], "species": ["Ni", "Ni", "Ni", "Ni", "Ni", "Ni", "W", "W", "W", "W", "W", "W", "Ni", "Ni", "Ni", "Ni", "Ni", "Ni", "Ni", "Ni", "Ni", "Ni", "Ni", "Ni", "Ni", "Ni", "Ni", "Ni", "Ni", "Ni", "Ni", "Ni", "Ni", "Ni", "Ni", "Ni", "Al", "As", "Al", "Al", "Al", "Al", "As", "As", "As", "As", "As", "As", "Ga", "As", "As", "As", "As", "Ga", "Ga", "Ga", "Ga", "Al", "Al", "As", "Al", "Al", "Al", "As", "As", "As", "As", "Ga", "As", "Ga", "As", "Ga", "As", "Ga", "As", "Ga", "As", "Al", "Al", "Al", "Al", "Al", "As", "As", "As", "As", "As", "Ga", "As", "Ga", "As", "Ga", "As", "Ga", "As", "Ga", "As", "Al", "Al", "Al", "Al", "Al", "As", "As", "As", "As", "As", "Ga", "As", "Ga", "As", "Ga", "As", "Ga", "As", "Ga", "As", "Al", "Al", "Al", "Al", "Al", "As", "As", "As", "As", "As", "Ga", "As", "Ga", "As", "Ga", "As", "Ga", "As", "Ga", "As", "As", "As", "As", "As", "As", "Al", "Al", "Al", "Al", "Al", "Ga", "Ga", "Ga", "As", "Ga", "Ga", "As", "As", "As", "As", "As", "As", "Ni", "As", "As", "Al", "Al", "As", "Al", "Al", "Al", "Ni", "Ni", "Ni", "Ni", "Ni", "Ni", "Ni", "Ni", "Ni", "Ni", "Ni", "Ni", "Ni", "Ni", "Ni", "Ni", "Ni", "Ni", "Ni", "Ni", "Ni", "Ni", "Ni", "Ni", "W", "W", "W", "W", "W", "W", "Ni", "Ni", "Ni", "Ni", "Ni", "Ni", "Ni", "Ni", "Ni", "Ni", "Ni", "Ni", "Ni", "Ni", "Ni", "Ni", "Ni", "Ni", "Ni", "Ni", "Ni", "Ni", "Ni", "Ni", "W", "W", "W", "W", "W", "W", "Ni", "Ni", "Ni", "Ni", "Ni", "Ni", "Ni", "Ni", "Ni", "Ni", "Ni", "Ni", "Ni", "Ni", "Ni", "Ni", "Ni", "Ni", "Ni", "Ni", "Ni", "Ni", "Ni", "Ni", "W", "W", "W", "W", "W", "W", "Ni", "Ni", "Ni", "Ni", "Ni", "Ni", "Ni", "Ni", "Ni", "Ni", "Ni", "Ni", "Ni", "Ni", "Ni", "Ni", "Ni", "Ni"], "cartesian_positions_angstrom": [[-10.597, 0.459, -16.141], [-13.949, 3.31, -16.11], [-3.89, 0.453, -16.096], [-17.275, 0.474, -16.119], [-0.547, 3.283, -16.098], [-7.256, 3.289, -16.057], [-11.539, 3.886, -15.558], [-8.202, 1.0, -15.486], [-1.513, 1.013, -15.49], [-18.238, 3.856, -15.506], [-14.912, 1.032, -15.479], [-4.842, 3.862, -15.455], [-15.857, 4.44, -14.955], [-19.148, 1.602, -14.948], [-12.536, 1.654, -14.95], [-5.807, 1.637, -14.884], [-2.462, 4.396, -14.905], [-9.201, 4.413, -14.91], [-10.131, 2.107, -14.447], [-3.414, 2.114, -14.322], [-13.451, 5.004, -14.31], [-0.056, 4.989, -14.297], [-16.824, 2.12, -14.268], [-6.794, 4.973, -14.24], [-11.167, 5.719, -13.754], [-4.431, 5.672, -13.738], [-17.76, 5.586, -13.744], [-0.991, 2.677, -13.706], [-14.55, 2.803, -13.672], [-7.831, 2.688, -13.649], [-11.904, 3.291, -13.168], [-8.776, 0.336, -13.05], [-15.381, 0.344, -13.064], [-1.992, 0.348, -13.054], [-5.305, 3.331, -12.998], [-18.711, 3.313, -13.046], [-19.591, 1.098, -12.665], [-16.493, 3.903, -12.652], [-6.381, 1.121, -12.621], [-13.118, 1.248, -12.6], [-9.799, 2.358, -12.153], [-2.704, 2.449, -12.085], [-13.663, 4.279, -12.072], [-0.544, 4.336, -12.071], [-7.457, 4.28, -12.054], [-3.717, 4.674, -11.871], [-10.653, 4.715, -11.819], [-18.19, 1.43, -10.4], [-16.068, 5.637, -10.353], [-13.956, 1.375, -10.156], [-5.957, 1.513, -10.125], [-2.074, 1.485, -9.897], [-9.883, 1.515, -9.864], [-0.086, 5.676, -9.912], [-7.906, 5.722, -9.933], [-11.879, 5.725, -9.848], [-4.054, 5.755, -9.73], [-18.064, 2.744, -8.173], [-14.075, 2.809, -8.117], [-16.093, 4.24, -8.21], [-6.049, 2.817, -8.035], [-2.003, 2.888, -7.946], [-9.998, 2.916, -7.927], [-20.047, 4.207, -7.999], [-7.99, 4.255, -7.996], [-12.047, 4.2, -7.985], [-4.044, 4.192, -7.928], [-16.059, 0.0, -6.022], [-18.066, 1.422, -6.022], [-12.044, 0.0, -6.022], [-14.051, 1.422, -6.022], [-8.029, 0.0, -6.022], [-10.037, 1.422, -6.022], [-4.015, 0.0, -6.022], [-6.022, 1.422, -6.022], [0.0, 0.0, -6.022], [-2.007, 1.422, -6.022], [-18.066, 2.833, -4.015], [-14.051, 2.833, -4.015], [-10.037, 2.833, -4.015], [-6.022, 2.833, -4.015], [-2.007, 2.833, -4.015], [-16.059, 4.245, -4.015], [-12.044, 4.245, -4.015], [-8.029, 4.245, -4.015], [-4.015, 4.245, -4.015], [0.0, 4.245, -4.015], [-16.059, 0.0, -2.007], [-18.066, 1.422, -2.007], [-12.044, 0.0, -2.007], [-14.051, 1.422, -2.007], [-8.029, 0.0, -2.007], [-10.037, 1.422, -2.007], [-4.015, 0.0, -2.007], [-6.022, 1.422, -2.007], [0.0, 0.0, -2.007], [-2.007, 1.422, -2.007], [-18.066, 2.833, 0.0], [-14.051, 2.833, 0.0], [-10.037, 2.833, 0.0], [-6.022, 2.833, 0.0], [-2.007, 2.833, 0.0], [-16.059, 4.245, 0.0], [-12.044, 4.245, 0.0], [-8.029, 4.245, 0.0], [-4.015, 4.245, 0.0], [0.0, 4.245, 0.0], [-16.059, 0.0, 2.007], [-18.066, 1.422, 2.007], [-12.044, 0.0, 2.007], [-14.051, 1.422, 2.007], [-8.029, 0.0, 2.007], [-10.037, 1.422, 2.007], [-4.015, 0.0, 2.007], [-6.022, 1.422, 2.007], [0.0, 0.0, 2.007], [-2.007, 1.422, 2.007], [-18.066, 2.833, 4.015], [-14.051, 2.833, 4.015], [-10.037, 2.833, 4.015], [-6.022, 2.833, 4.015], [-2.007, 2.833, 4.015], [-16.059, 4.245, 4.015], [-12.044, 4.245, 4.015], [-8.029, 4.245, 4.015], [-4.015, 4.245, 4.015], [0.0, 4.245, 4.015], [-16.059, 0.0, 6.022], [-18.066, 1.422, 6.022], [-12.044, 0.0, 6.022], [-14.051, 1.422, 6.022], [-8.029, 0.0, 6.022], [-10.037, 1.422, 6.022], [-4.015, 0.0, 6.022], [-6.022, 1.422, 6.022], [0.0, 0.0, 6.022], [-2.007, 1.422, 6.022], [-4.058, 4.174, 7.895], [-20.068, 4.133, 7.919], [-8.026, 4.185, 7.957], [-16.085, 4.27, 8.043], [-12.02, 4.274, 8.134], [-2.029, 2.816, 8.023], [-6.038, 2.779, 8.057], [-14.054, 2.866, 8.084], [-10.045, 2.802, 8.097], [-18.056, 2.75, 8.107], [-4.102, 5.643, 9.766], [-0.015, 5.602, 9.799], [-7.977, 5.681, 9.833], [-2.032, 1.336, 9.986], [-12.002, 5.741, 10.157], [-16.142, 5.853, 9.987], [-6.052, 1.548, 10.212], [-9.912, 1.476, 10.234], [-14.012, 1.525, 10.198], [-18.262, 1.509, 10.273], [-3.626, 3.716, 11.354], [-16.472, 3.825, 11.473], [-4.017, 1.411, 11.655], [-0.617, 4.3, 11.9], [-7.643, 4.329, 11.907], [-8.655, 1.936, 12.464], [-1.696, 1.9, 12.483], [-11.813, 4.788, 12.545], [-15.012, 1.999, 12.514], [-18.365, 5.025, 12.609], [-5.241, 5.03, 12.6], [-6.191, 2.519, 12.582], [-19.385, 2.557, 12.88], [-12.746, 2.596, 13.017], [-2.694, 5.34, 12.922], [-9.502, 5.335, 12.996], [-16.0, 5.464, 13.016], [-3.754, 3.114, 13.575], [-13.672, 5.948, 13.595], [-10.435, 3.116, 13.613], [-17.034, 3.122, 13.616], [-7.159, 5.992, 13.6], [-0.308, 5.956, 13.612], [-11.343, 0.874, 14.154], [-8.036, 3.669, 14.168], [-1.309, 3.705, 14.174], [-4.688, 0.955, 14.155], [-14.667, 3.752, 14.207], [-18.013, 0.968, 14.242], [-2.309, 1.422, 14.772], [-9.034, 1.438, 14.8], [-19.01, 4.259, 14.822], [-12.347, 4.27, 14.843], [-5.683, 4.26, 14.818], [-15.649, 1.437, 14.796], [-13.27, 1.999, 15.352], [-6.593, 2.001, 15.343], [-19.965, 2.009, 15.354], [-3.269, 4.837, 15.338], [-16.627, 4.853, 15.368], [-9.929, 4.826, 15.403], [-4.217, 2.581, 15.955], [-10.91, 2.554, 15.989], [-0.876, 5.407, 15.967], [-7.572, 5.406, 15.98], [-17.578, 2.594, 15.986], [-14.246, 5.417, 15.992], [-1.845, 3.133, 16.544], [-5.188, 5.968, 16.554], [-8.526, 3.116, 16.567], [-11.871, 5.958, 16.594], [-15.209, 3.134, 16.573], [-18.573, 5.968, 16.588], [-6.166, 3.707, 17.174], [-9.507, 0.876, 17.186], [-12.845, 3.712, 17.181], [-16.193, 0.89, 17.168], [-19.546, 3.715, 17.175], [-2.819, 0.882, 17.151], [-3.785, 4.271, 17.75], [-7.126, 1.431, 17.761], [-10.474, 4.258, 17.788], [-13.816, 1.44, 17.779], [-17.159, 4.276, 17.769], [-0.443, 1.439, 17.761], [-1.403, 4.84, 18.361], [-4.745, 2.003, 18.364], [-8.092, 4.831, 18.378], [-11.44, 1.999, 18.392], [-14.774, 4.842, 18.371], [-18.13, 2.01, 18.372], [-2.358, 2.575, 18.944], [-5.704, 5.403, 18.954], [-9.048, 2.567, 18.971], [-12.392, 5.4, 18.986], [-15.734, 2.576, 18.956], [-19.089, 5.408, 18.963], [0.01, 3.13, 19.564], [-3.332, 5.96, 19.552], [-6.676, 3.12, 19.566], [-10.023, 5.952, 19.581], [-13.365, 3.126, 19.579], [-16.71, 5.963, 19.552], [-4.303, 3.715, 20.157], [-7.65, 0.875, 20.175], [-10.997, 3.708, 20.194], [-14.333, 0.878, 20.179], [-17.686, 3.719, 20.16], [-0.96, 0.884, 20.163], [-1.931, 4.272, 20.761], [-5.274, 1.428, 20.764], [-8.618, 4.26, 20.777], [-11.965, 1.426, 20.798], [-15.303, 4.27, 20.759], [-18.658, 1.438, 20.762], [-19.621, 4.842, 21.358], [-2.886, 2.005, 21.346], [-6.23, 4.832, 21.358], [-9.578, 1.996, 21.369], [-12.923, 4.831, 21.391], [-16.262, 2.007, 21.337], [-0.508, 2.577, 21.962], [-3.847, 5.404, 21.956], [-7.192, 2.563, 21.967], [-10.541, 5.395, 21.986], [-13.875, 2.563, 21.978], [-17.228, 5.409, 21.931], [-18.202, 3.131, 22.546], [-1.478, 5.967, 22.562], [-4.819, 3.126, 22.548], [-8.166, 5.946, 22.577], [-11.512, 3.123, 22.595], [-14.86, 5.954, 22.574], [-2.451, 3.707, 23.157], [-5.791, 0.87, 23.171], [-9.136, 3.699, 23.167], [-12.481, 0.873, 23.214], [-15.813, 3.707, 23.121], [-19.188, 0.9, 23.16]]}, "structure_relaxed_in_r2scan": {"lattice_angstrom": [[0.0, 5.667, 0.0], [-20.073, 0.0, 0.0], [-6.21, 0.977, 39.851]], "species": ["Ni", "Ni", "Ni", "Ni", "Ni", "Ni", "W", "W", "W", "W", "W", "W", "Ni", "Ni", "Ni", "Ni", "Ni", "Ni", "Ni", "Ni", "Ni", "Ni", "Ni", "Ni", "Ni", "Ni", "Ni", "Ni", "Ni", "Ni", "Ni", "Ni", "Ni", "Ni", "Ni", "Ni", "Al", "As", "Al", "Al", "Al", "Al", "As", "As", "As", "As", "As", "As", "Ga", "As", "As", "As", "As", "Ga", "Ga", "Ga", "Ga", "Al", "Al", "As", "Al", "Al", "Al", "As", "As", "As", "As", "Ga", "As", "Ga", "As", "Ga", "As", "Ga", "As", "Ga", "As", "Al", "Al", "Al", "Al", "Al", "As", "As", "As", "As", "As", "Ga", "As", "Ga", "As", "Ga", "As", "Ga", "As", "Ga", "As", "Al", "Al", "Al", "Al", "Al", "As", "As", "As", "As", "As", "Ga", "As", "Ga", "As", "Ga", "As", "Ga", "As", "Ga", "As", "Al", "Al", "Al", "Al", "Al", "As", "As", "As", "As", "As", "Ga", "As", "Ga", "As", "Ga", "As", "Ga", "As", "Ga", "As", "As", "As", "As", "As", "As", "Al", "Al", "Al", "Al", "Al", "Ga", "Ga", "Ga", "As", "Ga", "Ga", "As", "As", "As", "As", "As", "As", "Ni", "As", "As", "Al", "Al", "As", "Al", "Al", "Al", "Ni", "Ni", "Ni", "Ni", "Ni", "Ni", "Ni", "Ni", "Ni", "Ni", "Ni", "Ni", "Ni", "Ni", "Ni", "Ni", "Ni", "Ni", "Ni", "Ni", "Ni", "Ni", "Ni", "Ni", "W", "W", "W", "W", "W", "W", "Ni", "Ni", "Ni", "Ni", "Ni", "Ni", "Ni", "Ni", "Ni", "Ni", "Ni", "Ni", "Ni", "Ni", "Ni", "Ni", "Ni", "Ni", "Ni", "Ni", "Ni", "Ni", "Ni", "Ni", "W", "W", "W", "W", "W", "W", "Ni", "Ni", "Ni", "Ni", "Ni", "Ni", "Ni", "Ni", "Ni", "Ni", "Ni", "Ni", "Ni", "Ni", "Ni", "Ni", "Ni", "Ni", "Ni", "Ni", "Ni", "Ni", "Ni", "Ni", "W", "W", "W", "W", "W", "W", "Ni", "Ni", "Ni", "Ni", "Ni", "Ni", "Ni", "Ni", "Ni", "Ni", "Ni", "Ni", "Ni", "Ni", "Ni", "Ni", "Ni", "Ni"], "cartesian_positions_angstrom": [[-10.613, 0.465, -16.138], [-13.944, 3.319, -16.111], [-3.903, 0.465, -16.085], [-17.276, 0.466, -16.113], [-0.55, 3.282, -16.104], [-7.251, 3.299, -16.061], [-11.537, 3.88, -15.557], [-8.202, 1.007, -15.489], [-1.508, 1.012, -15.483], [-18.249, 3.834, -15.505], [-14.905, 1.026, -15.488], [-4.846, 3.858, -15.443], [-15.862, 4.437, -14.975], [-19.138, 1.574, -14.962], [-12.538, 1.638, -14.971], [-5.806, 1.63, -14.897], [-2.467, 4.396, -14.908], [-9.205, 4.418, -14.917], [-10.138, 2.119, -14.437], [-3.415, 2.124, -14.286], [-13.442, 4.992, -14.31], [-0.051, 4.976, -14.302], [-16.816, 2.099, -14.29], [-6.8, 4.988, -14.239], [-11.17, 5.746, -13.744], [-4.445, 5.686, -13.73], [-17.76, 5.585, -13.735], [-0.959, 2.67, -13.728], [-14.54, 2.818, -13.685], [-7.83, 2.692, -13.675], [-11.932, 3.26, -13.179], [-8.788, 0.369, -13.058], [-15.369, 0.311, -13.054], [-1.998, 0.365, -13.048], [-5.348, 3.344, -13.01], [-18.701, 3.308, -13.042], [-19.608, 1.08, -12.677], [-16.484, 3.886, -12.673], [-6.393, 1.134, -12.627], [-13.137, 1.24, -12.622], [-9.754, 2.413, -12.148], [-2.592, 2.48, -12.048], [-13.679, 4.284, -12.073], [-0.548, 4.349, -12.07], [-7.503, 4.287, -12.065], [-3.697, 4.64, -11.896], [-10.71, 4.698, -11.815], [-18.19, 1.439, -10.378], [-16.058, 5.686, -10.34], [-13.94, 1.41, -10.156], [-5.977, 1.509, -10.119], [-2.076, 1.449, -9.869], [-9.891, 1.491, -9.882], [-0.078, 5.671, -9.918], [-7.915, 5.704, -9.926], [-11.901, 5.72, -9.848], [-4.069, 5.741, -9.77], [-18.056, 2.752, -8.167], [-14.07, 2.824, -8.11], [-16.086, 4.261, -8.196], [-6.036, 2.816, -8.033], [-2.007, 2.891, -7.954], [-9.995, 2.899, -7.945], [-20.042, 4.205, -7.991], [-7.989, 4.246, -7.985], [-12.04, 4.202, -7.971], [-4.045, 4.203, -7.935], [-16.059, 0.0, -6.022], [-18.066, 1.422, -6.022], [-12.044, 0.0, -6.022], [-14.051, 1.422, -6.022], [-8.029, 0.0, -6.022], [-10.037, 1.422, -6.022], [-4.015, 0.0, -6.022], [-6.022, 1.422, -6.022], [0.0, 0.0, -6.022], [-2.007, 1.422, -6.022], [-18.066, 2.833, -4.015], [-14.051, 2.833, -4.015], [-10.037, 2.833, -4.015], [-6.022, 2.833, -4.015], [-2.007, 2.833, -4.015], [-16.059, 4.245, -4.015], [-12.044, 4.245, -4.015], [-8.029, 4.245, -4.015], [-4.015, 4.245, -4.015], [0.0, 4.245, -4.015], [-16.059, 0.0, -2.007], [-18.066, 1.422, -2.007], [-12.044, 0.0, -2.007], [-14.051, 1.422, -2.007], [-8.029, 0.0, -2.007], [-10.037, 1.422, -2.007], [-4.015, 0.0, -2.007], [-6.022, 1.422, -2.007], [0.0, 0.0, -2.007], [-2.007, 1.422, -2.007], [-18.066, 2.833, 0.0], [-14.051, 2.833, 0.0], [-10.037, 2.833, 0.0], [-6.022, 2.833, 0.0], [-2.007, 2.833, 0.0], [-16.059, 4.245, 0.0], [-12.044, 4.245, 0.0], [-8.029, 4.245, 0.0], [-4.015, 4.245, 0.0], [0.0, 4.245, 0.0], [-16.059, 0.0, 2.007], [-18.066, 1.422, 2.007], [-12.044, 0.0, 2.007], [-14.051, 1.422, 2.007], [-8.029, 0.0, 2.007], [-10.037, 1.422, 2.007], [-4.015, 0.0, 2.007], [-6.022, 1.422, 2.007], [0.0, 0.0, 2.007], [-2.007, 1.422, 2.007], [-18.066, 2.833, 4.015], [-14.051, 2.833, 4.015], [-10.037, 2.833, 4.015], [-6.022, 2.833, 4.015], [-2.007, 2.833, 4.015], [-16.059, 4.245, 4.015], [-12.044, 4.245, 4.015], [-8.029, 4.245, 4.015], [-4.015, 4.245, 4.015], [0.0, 4.245, 4.015], [-16.059, 0.0, 6.022], [-18.066, 1.422, 6.022], [-12.044, 0.0, 6.022], [-14.051, 1.422, 6.022], [-8.029, 0.0, 6.022], [-10.037, 1.422, 6.022], [-4.015, 0.0, 6.022], [-6.022, 1.422, 6.022], [0.0, 0.0, 6.022], [-2.007, 1.422, 6.022], [-4.047, 4.179, 7.902], [-20.059, 4.135, 7.915], [-8.015, 4.187, 7.952], [-16.083, 4.28, 8.041], [-12.012, 4.284, 8.12], [-2.017, 2.808, 8.041], [-6.027, 2.776, 8.065], [-14.048, 2.879, 8.081], [-10.034, 2.806, 8.1], [-18.05, 2.751, 8.108], [-4.107, 5.617, 9.802], [0.01, 5.599, 9.808], [-7.967, 5.685, 9.836], [-2.023, 1.308, 9.988], [-11.996, 5.742, 10.17], [-16.124, 5.867, 9.994], [-6.047, 1.561, 10.222], [-9.902, 1.478, 10.227], [-14.012, 1.533, 10.17], [-18.243, 1.515, 10.266], [-3.575, 3.685, 11.369], [-16.447, 3.838, 11.448], [-4.06, 1.376, 11.69], [-0.656, 4.303, 11.896], [-7.619, 4.353, 11.925], [-8.645, 1.954, 12.472], [-1.706, 1.875, 12.487], [-11.802, 4.81, 12.556], [-15.004, 2.014, 12.498], [-18.378, 4.963, 12.627], [-5.207, 5.019, 12.618], [-6.191, 2.551, 12.563], [-19.421, 2.548, 12.889], [-12.744, 2.605, 13.022], [-2.696, 5.341, 12.918], [-9.509, 5.339, 12.979], [-16.007, 5.459, 13.004], [-3.755, 3.095, 13.58], [-13.69, 5.945, 13.603], [-10.429, 3.108, 13.615], [-17.038, 3.117, 13.609], [-7.161, 5.998, 13.592], [-0.317, 5.932, 13.605], [-11.348, 0.88, 14.158], [-8.04, 3.677, 14.173], [-1.316, 3.685, 14.171], [-4.682, 0.961, 14.166], [-14.681, 3.747, 14.207], [-18.013, 0.968, 14.216], [-2.312, 1.44, 14.795], [-9.033, 1.448, 14.806], [-19.017, 4.259, 14.829], [-12.352, 4.268, 14.842], [-5.691, 4.273, 14.824], [-15.654, 1.445, 14.79], [-13.284, 1.998, 15.37], [-6.605, 2.004, 15.347], [-19.972, 1.994, 15.353], [-3.273, 4.844, 15.33], [-16.635, 4.857, 15.367], [-9.93, 4.842, 15.397], [-4.224, 2.587, 15.959], [-10.911, 2.561, 15.984], [-0.882, 5.4, 15.974], [-7.572, 5.413, 15.988], [-17.58, 2.584, 15.971], [-14.247, 5.405, 15.99], [-1.849, 3.149, 16.537], [-5.194, 5.985, 16.552], [-8.534, 3.135, 16.568], [-11.876, 5.968, 16.593], [-15.215, 3.141, 16.574], [-18.574, 5.98, 16.582], [-6.164, 3.707, 17.175], [-9.503, 0.874, 17.179], [-12.839, 3.707, 17.18], [-16.188, 0.882, 17.163], [-19.544, 3.708, 17.171], [-2.818, 0.878, 17.148], [-3.781, 4.28, 17.745], [-7.124, 1.447, 17.76], [-10.472, 4.272, 17.782], [-13.815, 1.444, 17.78], [-17.164, 4.284, 17.761], [-0.445, 1.448, 17.756], [-1.404, 4.845, 18.361], [-4.745, 2.011, 18.361], [-8.09, 4.837, 18.383], [-11.435, 2.001, 18.389], [-14.778, 4.842, 18.37], [-18.129, 2.011, 18.361], [-2.362, 2.572, 18.941], [-5.708, 5.401, 18.952], [-9.051, 2.562, 18.97], [-12.401, 5.397, 18.981], [-15.737, 2.572, 18.953], [-19.092, 5.403, 18.956], [0.008, 3.136, 19.558], [-3.338, 5.973, 19.547], [-6.683, 3.128, 19.572], [-10.03, 5.963, 19.579], [-13.366, 3.134, 19.576], [-16.715, 5.974, 19.547], [-4.3, 3.71, 20.149], [-7.649, 0.871, 20.172], [-10.993, 3.703, 20.184], [-14.336, 0.872, 20.173], [-17.683, 3.709, 20.148], [-0.96, 0.884, 20.154], [-1.935, 4.279, 20.756], [-5.277, 1.437, 20.757], [-8.625, 4.268, 20.775], [-11.964, 1.436, 20.791], [-15.306, 4.277, 20.753], [-18.658, 1.447, 20.752], [-19.626, 4.842, 21.341], [-2.895, 2.003, 21.341], [-6.24, 4.832, 21.352], [-9.584, 1.994, 21.368], [-12.927, 4.833, 21.382], [-16.262, 2.005, 21.335], [-0.511, 2.574, 21.958], [-3.855, 5.398, 21.951], [-7.2, 2.554, 21.969], [-10.55, 5.389, 21.986], [-13.874, 2.555, 21.975], [-17.237, 5.404, 21.923], [-18.204, 3.144, 22.534], [-1.482, 5.975, 22.546], [-4.825, 3.136, 22.536], [-8.183, 5.95, 22.575], [-11.515, 3.138, 22.591], [-14.871, 5.957, 22.566], [-2.45, 3.701, 23.146], [-5.791, 0.86, 23.158], [-9.137, 3.692, 23.167], [-12.475, 0.864, 23.206], [-15.812, 3.701, 23.11], [-19.184, 0.886, 23.146]]}}], "notes_on_the_results": {"notes": ["the search could add or remove atoms at the chemical potentials given, as if from a reservoir, and the interface energy includes what that gained; had the two crystals been their only source, with pure elements left over or the alloy's proportions shifted, the same cells would give 1.09 J/m², or less if those elements reacted in turn"]}, "run_times": ["structure search with the learned potential PET-MAD, 8 runs (160 to 282 atoms): 641 to 1,290 s each on 16 vCPUs (AMD EPYC, Intel Xeon).", "r²SCAN relaxation in our DFT code, 2 runs (276 to 282 atoms): 354 to 510 s each on 60 vCPUs (AMD EPYC).", "r²SCAN single point in our DFT code (282 atoms): 1,448 s on 60 vCPUs (AMD EPYC).", "r²SCAN single point in our DFT code (276 atoms): 439 s on 60 vCPUs (AMD EPYC)."]}